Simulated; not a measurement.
{"property": "capture of carriers at a defect's level", "host": "α-Al₂O₃", "formula": "Al2O3", "space_group": "R-3c", "defect": "an interstitial O next to an interstitial O", "symbol": "O_i–O_i", "level": "(+2/+1)", "series": ["Capture at the levels of O_i–O_i in α-Al₂O₃", "Capture at the (+2/+1) level of O_i in α-Al₂O₃, alone and with a neighbouring defect"], "method": "Every value is calculated by DFT, and not measured, in our plane-wave PAW DFT code. Each is under its method's name: the screened hybrid HSE06; DD-r²SCAN, which is r²SCAN with a share of 1/ε∞ = 0.322 of unscreened exact exchange; the middle-range hybrid HISS; or plain r²SCAN, whose gap is too narrow. The cell has 190 sites, on r²SCAN's lattice, with one mean-value k-point and smooth cutoffs centred on 510 eV (HSE06 and HISS) and 540 eV (DD-r²SCAN and r²SCAN). Each charge's start came from a search of many sites, shapes and spins in r²SCAN and HSE06, on an earlier build. HSE06 relaxed those starts. To find two states that a downhill path joins, one charge's structure is then given the other charge and relaxed. Each method relaxed both states at those spins, and followed each along the line through the minima, with closed shells kept unpolarised. Lower electronic states were searched for at both minima's structures, and not at the other points. The points take a looser SCF tolerance than the default, which moved a test's energy by under 0.2 meV. Where the carrier leaves its orbital on the defect, the difference of the two curves is extended as a straight line. Levels have Kumagai and Oba's correction (Phys. Rev. B 89, 195205), and count from that method's own band edges. The ions beyond the cell are added, as a second vibration that a point charge displaces, to the relaxation energies, Huang–Rhys factors, light, barriers and cross-sections. Cross-sections follow Alkauskas, Yan and Van de Walle (Phys. Rev. B 90, 075202), on each method's anharmonic curves. All take HSE06's electron–phonon coupling with the bands within 26 meV of the edge, uncorrected for the cell's charge, and a point charge's Sommerfeld factor at HSE06's harmonic mean mass. That analysis is by our own code. There is no spin–orbit coupling, dispersion term, vibrational entropy or narrowing of the gap by vibrations.", "lab_check": {"result": "This kind missed most of the marks that were set before it was compared with measurements. Only its levels passed. The figures are HSE06's, mostly for Si, Ge and GaN, and no gate oxide or silicon nitride was checked.", "levels": "Passed in HSE06 and DD-r²SCAN, and missed in the other two. 55 of 57 were found, and missed by 0.13 eV on average (10% of the gap), and by up to 0.67. DD-r²SCAN's missed by 0.13, HISS's by 0.18 and r²SCAN's by 0.28. Differences within a host missed by 0.14 eV, which is 90% of their mean size, though those over 0.2 eV had the right sign in 93% of pairs. The only three in oxides (Ga₂O₃ and ZnO) were all about 0.4 eV too shallow (34 to 71% of their depth). HSE06's gaps of GaN and AlN are 8% too narrow, and the other hybrids' 5 to 16% too wide. Oxides' gaps may be further off.", "relaxation_energies": "Missed. 20 were too large by 0.17 eV on average (53% of the measured mean), as an offset and not a factor, and the other hybrids' were larger still. In GaN about 0.07 eV of that comes from how the measured ones are defined. Changes within a host were good to 28%, and those over 0.1 eV had the right sign in 96% of pairs. Ten phonon energies were 37% too low, largely as they leave out the ions beyond the cell.", "light": "Missed. All 16 energies were too low, by 0.45 eV on average (17%; DD-r²SCAN's missed by 12% and HISS's by 11%) and by up to 1.3 in ZnO, though changes over 0.2 eV within a host all had the right sign. Ten widths in GaN were within 11% on average, but their order was unreliable.", "cross_sections": "Missed badly. 30 of 44 got a value. The 16 that release under three times their relaxation energy were off by a median factor of 10, and by up to 10⁵. The other 14 were off by a median factor of about 6,000, and by up to 10¹⁰ or more, nearly all too low, as were all 7 at attractive centres.", "barriers": "Missed. The cross-sections' own had a value for only 11, which missed by 0.02 eV on average, or as much as their size. Of the 16 classical barriers on the curves, 8 were under 0.1 eV, and the rest were 0.12 to 2.3 eV. So a high barrier or a small cross-section here doesn't show that the real capture is slow."}, "known_error": "A random sample, of 69 levels of 25 defects, was repeated in HSE06 in a cell about twice as large, at one k-point. In gaps over 2 eV the levels moved by 0.3% of the gap on average, the relaxation energies by 1.5% of their mean and the barriers by 5% of theirs. In narrower gaps those were 1.3%, 7% and 27%, the last mostly in a few cases. Cross-sections typically moved under twofold, but at worst by over 10⁵ (in Ge). By the later, fuller set of those repeats, about one in nine distances between the minima, and one in seven Huang–Rhys factors, moved by 10% or more. Searching 26 crossings in all coordinates changed their barriers by about 20% of their mean, and lowered 5 by over 0.1 eV. In a small cell, VASP's HSE06 repeated 172 sums of the two relaxation energies to 0.3% of their mean in the wider gaps, and to 0.5% in the narrower. In one more it ended in another electronic state, and was 55% higher. A barrier that rests on an extended curve is rough. Searching 61 defects again, with three times the random moves, found a lower state at 7 of their 183 stable charges (4%).", "definitions": "Q is the mass-weighted distance along the straight line from the higher charge's minimum (x = 0) to the lower's (x = 1). A charge's relaxation energy is its energy at the other's structure above its own minimum. Its phonon energy is from the cell's curvature along Q about that minimum, and its Huang–Rhys factor counts the phonons in its relaxation. A barrier on the curves is the least classical energy at which the two states meet, with the carrier at its band's edge. Tunnelling or a crossing off the line can make a real activation energy far lower, and a repulsive centre's field adds to it. Marcus's is (released − λ)²/4λ, for the mean relaxation energy λ, where the two are within twofold. A capture is inverted if it releases more than the final charge's relaxation energy. Light's energies are vertical ones, between the level and that band's edge. They're given where they lie in the gap and both charges keep the carrier on the defect, and don't show that it glows. A width is at half height, for a Gaussian. It takes one vibration along the line for all those in the cell, and so is narrower than they would give wherever soft and stiff ones both take part. A cross-section is for direct capture by many phonons alone, into one final structure, and is the coefficient over √(3kT/m), with the density-of-states mass. It leaves out capture through excited or hydrogen-like states, other vibrations, Auger capture and light, so a real one can be far larger. The carrier is taken to be in its band, though many oxides trap holes by themselves. A host's atom between the sites, with an empty site beside it, has sometimes just swung aside by about 1 Å, with its bonds whole. A small v is a vacancy.", "notes_with_values_in_HSE06_unless_they_name_another_method": ["Some of these results are doubtful; see the notes after them."], "band_gap_eV": {"HSE06": 8.11, "DD-r²SCAN": 10.15, "HISS": 9.45, "r²SCAN": 7.15}, "level_above_valence_band_eV": {"HSE06": 0.97, "DD-r²SCAN": 2.04, "HISS": 1.5, "r²SCAN": 0.3}, "distance_between_the_minima_u½Å": {"HSE06": 3.37, "DD-r²SCAN": 3.38, "HISS": 3.35, "r²SCAN": 3.25}, "longest_move_of_an_atom_Å": {"HSE06": 0.47, "DD-r²SCAN": 0.46, "HISS": 0.46, "r²SCAN": 0.44}, "part_of_each_relaxation_energy_from_ions_beyond_the_cell_eV": 0.39, "states": [{"charge": 2, "net_spin_μB": 2, "structure_in_HSE06": "One O lies 0.77 Å from a 4-fold site of O, with 1 O at 1.30 Å and 1 Al at 1.79 Å. One O lies 0.94 Å from a 4-fold site of O, with 1 O at 1.37 Å and 2 Al at 1.84 to 1.85 Å. Those two atoms are 2.22 Å apart. Of the host's other atoms, these have drawn apart: Al–O from 1.97 to 2.72 Å, Al–O from 1.97 to 2.64 Å, Al–O from 1.97 to 2.62 Å, Al–O from 1.97 to 2.59 Å and Al–O from 1.86 to 2.50 Å.", "relaxation_is_a_rough_one_from_an_extended_curve_in": "r²SCAN", "relaxation_energy_eV": {"HSE06": 1.5, "DD-r²SCAN": 1.91, "HISS": 1.86, "r²SCAN": 1.27}, "phonon_energy_meV": {"HSE06": 36, "DD-r²SCAN": 40, "HISS": 40, "r²SCAN": 32}, "Huang_Rhys_factor": {"HSE06": 34.0, "DD-r²SCAN": 41.0, "HISS": 40.0, "r²SCAN": 31.0}}, {"charge": 1, "net_spin_μB": 1, "structure_in_HSE06": "One O lies 0.88 Å from a 4-fold site of O, with 1 O at 1.31 Å and 1 Al at 1.77 Å. One O lies 0.76 Å from a 4-fold site of O, with 1 O at 1.38 Å and 2 Al at 1.81 to 1.83 Å. Those two atoms are 2.14 Å apart. Of the host's other atoms, these have drawn apart: Al–O from 1.97 to 2.73 Å and Al–O from 1.86 to 2.49 Å.", "relaxation_energy_eV": {"HSE06": 1.74, "DD-r²SCAN": 1.91, "HISS": 1.91, "r²SCAN": 1.38}, "phonon_energy_meV": {"HSE06": 38, "DD-r²SCAN": 40, "HISS": 40, "r²SCAN": 37}, "Huang_Rhys_factor": {"HSE06": 39.0, "DD-r²SCAN": 42.0, "HISS": 42.0, "r²SCAN": 31.0}}], "electron_capture": {"reaction": "O_i–O_i(+2) + e⁻ → O_i–O_i(+1)", "centre": "attractive", "energy_released_eV": {"HSE06": 7.14, "DD-r²SCAN": 8.11, "HISS": 7.94, "r²SCAN": 6.85}, "barrier_rests_on_an_extended_curve_in": "HSE06, DD-r²SCAN, HISS and r²SCAN", "barrier_on_the_curves_eV": {"HSE06": "over 2.5", "DD-r²SCAN": "over 2.5", "HISS": "over 2.5", "r²SCAN": "over 2.5"}, "Marcus's_barrier_eV": {"HSE06": "over 2.5", "DD-r²SCAN": "over 2.5", "HISS": "over 2.5", "r²SCAN": "over 2.5"}, "emitted_light_eV": {"HSE06": 5.4, "DD-r²SCAN": 6.2, "HISS": 6.03, "r²SCAN": 5.47}, "its_width_at_0_K_eV": {"HSE06": 0.64, "DD-r²SCAN": 0.66, "HISS": 0.67, "r²SCAN": 0.58}, "absorbed_light_that_frees_the_carrier_eV": {"DD-r²SCAN": 10.02}, "doubts_on_the_cross_section": "In HSE06 the capture releases over three times its relaxation energy, where one vibration gives far too little, and other routes usually take over. An attractive centre often captures much faster through its hydrogen-like states.", "direct_multiphonon_cross_section_at_300_K_cm²": {"HSE06": "under 1e-24", "DD-r²SCAN": "under 1e-24", "HISS": "under 1e-24", "r²SCAN": "under 1e-24"}, "in_HSE06": {"coupling_eV_per_u½Å": 0.045, "coupling_taken_at": "O_i–O_i(+2)", "Sommerfeld_factor_at_300_K": 20.0}}, "hole_capture": {"reaction": "O_i–O_i(+1) + h⁺ → O_i–O_i(+2)", "centre": "repulsive", "energy_released_eV": {"HSE06": 0.97, "DD-r²SCAN": 2.04, "HISS": 1.5, "r²SCAN": 0.3}, "barrier_rests_on_an_extended_curve_in": "HSE06, DD-r²SCAN, HISS and r²SCAN", "barrier_on_the_curves_eV": {"HSE06": 0.09, "DD-r²SCAN": 0.0, "HISS": 0.04}, "Marcus's_barrier_eV": {"HSE06": 0.06, "DD-r²SCAN": 0.0, "HISS": 0.02, "r²SCAN": 0.2}, "emitted_light_eV": {"DD-r²SCAN": 0.13}, "absorbed_light_that_frees_the_carrier_eV": {"HSE06": 2.71, "DD-r²SCAN": 3.95, "HISS": 3.42, "r²SCAN": 1.68}, "doubts_on_the_cross_section": "With the coupling at O_i–O_i(+1) instead, HSE06 gives 4.3e-19 cm², though that coupling may be another orbital's.", "direct_multiphonon_cross_section_at_300_K_cm²": {"HSE06": 2.9e-21, "DD-r²SCAN": 3.8e-20, "HISS": 1.2e-20, "r²SCAN": 1.5e-23}, "its_range_among_the_hybrids_in_decades": 1.1, "in_HSE06": {"coupling_eV_per_u½Å": 0.001, "coupling_taken_at": "O_i–O_i(+2)", "Sommerfeld_factor_at_300_K": 0.0013, "coefficient_at_300_K_cm³_per_s": 2.3e-14, "cross_section_cm²": {"150 K": 2.1e-22, "450 K": 1.1e-20}, "its_activation_energy_near_300_K_eV": 0.09}}, "agreement_between_methods": {"the_level_lies": {"in the gap's lower half": "HSE06, DD-r²SCAN, HISS and r²SCAN"}, "the_lower_barrier_on_the_curves_is": {"the hole's": "HSE06, DD-r²SCAN, HISS and r²SCAN"}, "the_electron's_capture_is": {"inverted": "HSE06, DD-r²SCAN, HISS and r²SCAN"}, "the_hole's_capture_is": {"not inverted": "HSE06, HISS and r²SCAN", "inverted": "DD-r²SCAN"}, "range_of_λ_among_the_hybrids_as_percent_of_its_mean": 16}, "atoms_in_HSE06": {"orbital_that_takes_the_carrier": "By Löwdin's projections at x = 0.5 and one k-point, which can make like atoms differ, it has 46% on O5 (mostly p), 23% on O1 (mostly p), 9% on O4 (mostly p) and 5% on O9 (mostly p), and 2% on the half of the atoms that is furthest from the defect.", "bonds_and_near_distances_that_change_most_Å_from_+2_to_+1": ["Al2–O5 2.724 → 2.124", "Al5–O1 2.671 → 2.258", "O1–O5 2.07 → 2.32", "Al2–O3 2.397 → 2.162", "Al2–O8 1.750 → 1.886", "Al6–O10 1.879 → 1.969", "Al3–O7 1.813 → 1.878"], "columns": "atom | place at x = 0, in Å from the defect's middle | move to x = 1, in Å | moments at x = 0 and 1, in μB | Bader charges likewise", "nearest_atoms": ["O1 | 1.09 0.06 0.19 | -0.20 -0.41 -0.06 | 0.21 0.05 | -0.77 -0.90", "O2 | -1.09 -0.06 -0.19 | -0.11 -0.03 -0.03 | 0.48 0.50 | -0.46 -0.43", "O3 | -0.89 1.10 0.36 | 0.08 -0.06 -0.05 | 0.34 0.26 | -0.56 -0.64", "O4 | 1.79 -1.12 0.12 | 0.18 -0.08 -0.16 | 0.06 0.01 | -0.82 -0.85", "Al1 | -1.73 -1.13 1.10 | 0.03 0.00 0.04 | 0.01 0.01 | 2.58 2.58", "Al2 | 0.79 0.49 1.95 | 0.04 0.12 -0.30 | 0.01 0.01 | 2.57 2.58", "Al3 | 0.82 0.61 -1.56 | 0.01 0.01 0.14 | 0.01 0.00 | 2.58 2.58", "O5 | 1.56 2.05 -0.14 | -0.01 -0.18 0.24 | 0.62 0.01 | -1.14 -1.70", "O6 | -3.29 -0.80 0.16 | -0.01 -0.01 0.02 | 0.06 0.08 | -1.68 -1.66", "Al4 | -1.73 2.13 -0.86 | 0.02 -0.01 0.01 | 0.01 0.01 | 2.59 2.59", "O7 | 0.11 -0.98 -2.07 | 0.00 0.00 -0.04 | 0.01 0.01 | -1.70 -1.70", "O8 | -0.15 -0.95 2.31 | 0.00 0.08 0.01 | 0.00 0.00 | -1.72 -1.71", "Al5 | 0.78 -2.40 -0.80 | 0.02 -0.01 -0.01 | 0.01 0.00 | 2.59 2.59", "Al6 | 3.29 1.89 -0.77 | -0.10 0.00 0.08 | 0.01 0.00 | 2.59 2.59", "O9 | 2.47 3.14 -2.09 | -0.02 -0.01 0.03 | 0.06 0.00 | -1.68 -1.72", "O10 | 4.66 1.86 -2.06 | -0.02 0.01 0.02 | 0.00 0.00 | -1.73 -1.72"]}, "curves_in_HSE06": {"columns": "x | Q in u½Å | the cell's energy in eV above its own minimum, of O_i–O_i(+2) | of O_i–O_i(+1). Brackets mark a point that the curve leaves out, as one charge's electrons are changing their state there or before it, and a dash one that wasn't obtained.", "points": ["-1.11 | -3.75 | 2.581 | –", "-0.82 | -2.78 | 1.401 | –", "-0.56 | -1.87 | 0.615 | –", "-0.30 | -1.01 | 0.171 | (2.056)", "0.00 | 0.00 | 0.000 | 1.342", "0.25 | 0.84 | 0.102 | 0.799", "0.50 | 1.68 | 0.370 | 0.387", "0.75 | 2.53 | 0.736 | 0.108", "1.00 | 3.37 | (1.101) | 0.000", "1.29 | 4.36 | (1.502) | 0.204", "1.49 | 5.02 | – | 0.644", "1.69 | 5.68 | – | 1.451", "1.87 | 6.30 | – | 2.663"]}, "host_crystal": {"primitive_cell_Å": ["-4.7596 0.0000 0.0000", "2.3798 -4.1219 0.0000", "-2.3798 1.3740 4.3321"], "supercell_matrix": [[-2, -3, -1], [0, 2, -1], [3, 0, -1]], "nearest_image_Å": 12.7, "means_over_directions_in_r²SCAN": {"optical_permittivity": 3.1, "static_permittivity": 10.1, "mean_longitudinal_optical_phonon_meV": 108}, "masses_of_one_band_and_valley_in_HSE06": {"electron": {"density_of_states": 0.38, "harmonic_mean": 0.38}, "hole": {"density_of_states": 2.1, "harmonic_mean": 0.9}}}, "notes_on_the_results": {"notes_with_values_in_HSE06_unless_they_name_another_method": ["In HSE06, DD-r²SCAN and HISS the carrier changes its orbital on the defect between the minima. The curves keep to one orbital, so barriers beyond that change are less sure.", "In r²SCAN the curves leave out one or more points at or between the minima, from where the energy or slope breaks from their trend, so barriers beyond that are less sure."]}, "run_times": ["HSE06 relaxation and search for lower electronic states in our DFT code, 3 runs (192 atoms): 24 to 27 s each on one H100.", "HSE06 in our DFT code: both charges' relaxations, the points of both curves, and the searches for lower electronic states (192 atoms): 176 s on one H100.", "HSE06 relaxation of the perfect supercell, and band edges in the primitive cell, in our DFT code (190 atoms): 22 s on one H200.", "HSE06 electron–phonon couplings with the band edges in our DFT code (192 atoms): 135 s on one H100.", "DD-r²SCAN in our DFT code: both charges' relaxations, the points of both curves, and the searches for lower electronic states (192 atoms): 238 s on one H100.", "DD-r²SCAN relaxation of the perfect supercell, and band edges in the primitive cell, in our DFT code (190 atoms): 14 s on one H200.", "HISS in our DFT code: both charges' relaxations, the points of both curves, and the searches for lower electronic states (192 atoms): 249 s on one H100.", "HISS relaxation of the perfect supercell, and band edges in the primitive cell, in our DFT code (190 atoms): 28 s on one H200.", "r²SCAN in our DFT code: both charges' relaxations, the points of both curves, and the searches for lower electronic states (192 atoms): 861 s on 32 vCPUs (AMD EPYC 9755).", "r²SCAN relaxation of the perfect supercell, and band edges in the primitive cell, in our DFT code (190 atoms): 12 s on 32 vCPUs (AMD EPYC)."]}